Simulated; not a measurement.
{"formula": "La2Pd3AgAl4", "space_group": "P-4m2", "property": "optical response and colour of a metal", "method": {"name": "r²SCAN", "program": "dft", "known_error": "In our tests on 21 metals, its reflectance near 633 nm missed the measured one by 4 percentage points in the median, but by 19 to 28 in copper, TiN and AuAl₂, and in an earlier test by 38 in VN."}, "notes": ["The spectrum is that of independent particles, without local fields or spin–orbit coupling. The free electrons' damping isn't calculated, but taken as 0.1 eV. The transitions between bands are smeared by 0.1 eV, and their lifetimes, which would smooth peaks and dips, are left out.", "A reflectance is a flat surface's at normal incidence, and the colour is that of its mirror reflection in daylight. They and ε are means over polarisations. The film is free-standing and has that mean ε, and the sunlight is AM1.5G. The sphere is far smaller than the wavelength, and a value for a range is a mean over photon energy.", "r²SCAN misplaces the f levels of La, so the transitions from or to them are unreliable.", "The lowest plasmon is taken as the first energy at which ε₁ rises through zero with an ε₂ under 2, or under 5 if that zero is sharp. The strongest peak of energy loss can lie far higher. Over 8 eV ε₁ often grazes zero, so the plasmon can be many eV wide, and another zero could have counted. Its energy hasn't been tested against measurement."], "structure": {"cell": {"a": 4.441, "c": 10.204}, "sites": [["La", "2g", 0, 0.5, 0.2504], ["Pd", "1a", 0, 0, 0], ["Pd", "2g", 0, 0.5, 0.6259], ["Ag", "1b", 0.5, 0.5, 0], ["Al", "1c", 0.5, 0.5, 0.5], ["Al", "1d", 0, 0, 0.5], ["Al", "2g", 0, 0.5, 0.8711]], "relaxed_in": "r²SCAN", "starting_structure": "a calculated one from the Alexandria database"}, "values": {"unscreened_plasma_energy_of_free_electrons_eV": 4.32, "least_unscreened_plasma_energy_over_polarisations_eV": 3.11, "polarisation_of_plasmon_and_onset": "across c", "lowest_plasmon_eV": 12.43, "interband_onset_eV": null, "reflectance_percent": {"450 nm": 54, "550 nm": 57, "633 nm": 65, "650 nm": 66}, "permittivity_at_633_nm": {"ε1": -9.2, "ε2": 12}, "interband_ε2": {"0.5 eV": 85, "0.75 eV": 47, "1 eV": 32, "1.25 eV": 25, "1.5 eV": 16, "2 eV": 11, "3 eV": 4.9, "5 eV": 6.0}, "plasmonic_quality_−ε1/ε2_at_633_nm": 0.79, "colour_CIELAB": {"L*": 81, "a*": 3, "b*": 5, "C*": 5}, "sunlight_absorbed_by_an_opaque_piece_percent": 34, "daylight_through_a_10_nm_film_percent": 37, "width_of_hyperbolic_range_eV": 0.0, "absorption_of_a_small_sphere_in_water_um2_per_um3": {"400 to 700 nm": 32, "700 to 1350 nm": 5.2}, "mean_interband_ε2_from_800_to_2500_nm": 37}, "ground_state": {"method": "r²SCAN", "program": "dft", "energy_above_hull_meV_per_atom": 40, "magnetic_order": "none"}, "notes_on_the_results": {"notes": ["The free electrons' plasma energy is 4.32 eV (4.8 across c and 3.1 along c). The plasmon is given for light polarised across c, where the crystal conducts best. That polarisation's ε₁ first rises through zero at 3.20 eV, but with an ε₂ of 4.2 that is too damped to count as a plasmon. With such a loss a zero counts only if its width is under a fifth of its energy, and this one's width is 0.85 eV. The lowest zero that is sharp, or has little loss, is the plasmon at 12.43 eV.", "Up to 8 eV, the mean ε₂ of the transitions between bands has local peaks of 7.5 at 4.4 eV and 7.6 at 5.8 eV. For light polarised across c, the ε₂ of the transitions between bands is already over 1 at 0.3 eV, the lowest energy that is looked at, so no onset is given. A clear window, in which it stays under 1 just above the plasmon, is looked for only where the plasmon lies under 5 eV.", "At 633 nm, depending on the polarisation, it reflects 64% across c and 69% along c, a contrast of 5 points.", "Between 0.5 and 5 eV, a small sphere of it in water absorbs with its most prominent peak at 2.95 eV, where its cross-section for each volume is 61 μm² per μm³ and ε is −2.7 + 4.4i for the polarisation that absorbs most. The sphere's plasmon needs ε₁ near −3.5 and a small ε₂.", "From 4.28 eV to 4.64 eV, ε₁ is negative for one polarisation and positive for another, and that is the widest of several such stretches. But to count as hyperbolic it has to be larger in size than ε₂ in both, and no such range is 0.05 eV wide. Within that stretch it comes nearest at 4.47 eV, where ε is 1.0 + 7.8i across c and −0.83 + 6.8i along c."]}, "run_times": {"this_property": ["r²SCAN single point with independent-particle optics (10 atoms, 294 k-points, 147-point k-mesh for the optics, 155 bands, k·p interpolation between the k-points): 95 s on 4 vCPUs (AMD EPYC)."]}}